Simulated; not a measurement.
{"formula": "La8Ir3Te4Se", "space_group": "R-3m", "property": "plasma frequency and Fermi velocity", "method": {"name": "r²SCAN+rVV10", "program": "The DFT code and BoltzTraP2 26.3.1", "known_error": "In our tests on 28 metals, its plasma frequencies missed the measured ones by 13% in the median and were mostly too high, most of all in the magnets Fe and FeSn, at 1.7 and 2.6 times the measured."}, "notes": ["BoltzTraP2 interpolated the bands from 146 irreducible k-points. The sums over the Fermi surface are at 300 K, without spin–orbit coupling. The plasma frequency is Drude's, unscreened. All electrons are taken to have one mean free path λ, which isn't calculated. Correlations that make electrons heavier are left out.", "These are the figures of the magnetic order that is given, and can change much with that order."], "caution": "The crystal's structure or ground state is in some doubt; see the notes after the results.", "values": {"plasma_frequency_eV": 2.25, "rms_fermi_velocity_1e5_m_per_s": 2.96, "resistivity_times_mean_free_path_1e-16_ohm_m2": 31.3, "lowest_plasma_frequency_eV": 1.89, "highest_plasma_frequency_eV": 2.84, "resistivity_times_mean_free_path_along_best_axis_1e-16_ohm_m2": 22.1, "resistivity_times_mean_free_path_along_worst_axis_1e-16_ohm_m2": 39.6, "spin_polarisation_of_current_percent": -8}, "structure": {"cell": {"a": 8.651, "c": 22.647}, "sites": [["La", "6c", 0, 0, 0.2368], ["La", "18h", 0.159, 0.841, 0.0958], ["Ir", "9d", 0.5, 0, 0.5], ["Te", "3a", 0, 0, 0], ["Te", "9e", 0.5, 0, 0], ["Se", "3b", 0, 0, 0.5]], "relaxed_in": "r²SCAN+rVV10", "starting_structure": "a calculated one from the Alexandria database"}, "ground_state": {"method": "r²SCAN+rVV10", "program": "dft", "energy_above_hull_meV_per_atom": 17, "magnetic_order": "ferromagnetic", "kind_of_order_is_decided_in_this_method": false}, "notes_on_the_results": {"notes": ["The plasma frequency is 1.89 eV in the ab plane and 2.84 along c, with a root mean square of 2.25.", "The resistivity times λ is 39.6 × 10⁻¹⁶ Ω m² in the ab plane and 22.1 along c, with a harmonic mean of 31.3.", "The mean plasma frequency is 1.52 eV for the majority spin and 1.66 eV for the minority spin, which add in squares. In these sums the two spins have 0.32 and 0.36 states per eV and atom, with root-mean-square velocities of 2.91 and 3.00 × 10⁵ m/s. With one relaxation time, the current's spin polarisation is 8%, in favour of the minority spin.", "The remaining notes are on the crystal's structure and ground state.", "DFT often gives a metal weak moments that the real one lacks, so this one's may not be real."]}, "run_times": {"this_property": ["r²SCAN+rVV10 single point with band energies, 5 runs (16 atoms, 448 k-points, spin-polarised): from 69 s (bands at 49 k-points) to 3.4 min (bands at 320 k-points) on 16 vCPUs (AMD EPYC), summing to 10 min.", "BoltzTraP2, band interpolation and Boltzmann transport, 3 runs (16 atoms, 15 bands): from 3 s (146 irreducible k-points) to 4 s (49 irreducible k-points) on 4 vCPUs (AMD EPYC), summing to 11 s.", "Together these used 2.8 vCPU-hours."]}}